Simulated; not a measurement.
{"formula": "ErPdTl", "space_group": "P-62m", "property": "shifts of the vibrations at Γ with pressure", "method": {"name": "harmonic modes at Γ, from force constants by perturbation theory in r²SCAN, in cells with 2% less and more volume, with the shape and atoms relaxed", "program": "Our DFT code, with our own scripts for the modes and their slopes", "known_error": "In our only test on a metal, Sb, the slope was nearly twice the measured one, while in 14 insulators without moments, half of 62 measured slopes, all under 10 cm⁻¹ per GPa, were met within 0.4."}, "notes": ["A Grüneisen parameter is −d ln ν/d ln V, and a slope is that times the frequency over the bulk modulus, both at zero pressure and 0 K.", "In our tests, two codes' Grüneisen parameters differed by up to 0.15 for lines above 170 cm⁻¹, and mostly by up to 0.4 for those from 90 to 150, and none under 90 was compared. For a line near 90 cm⁻¹ that pressure softens fast, they were −5.9 and −4.4.", "In our tests on 20 non-magnetic metals in r²SCAN, 1.5 times the k-points along each axis changed the highest line's Grüneisen parameter by 3% or less in 18, and by 10 and 14% in the other two.", "The k-points can move a metal's low modes far: in our tests a denser mesh raised one by half in one metal, and made a large imaginary one real in another.", "The vibrations are calculated without spin–orbit coupling, which can shift them with such heavy atoms.", "Our tests of these vibrations against measurement had no crystal with a partly filled 4f shell in the core.", "The remaining notes are on the crystal's structure and ground state.", "Er is calculated as trivalent, with its 4f electrons held in the core, so their moment and levels are left out. Its PAW file is pslibrary's, regenerated with an added f projector that was set by agreement with VASP.", "The ground state's values with spin–orbit coupling are our DFT code's without it, plus the changes that VASP finds in r²SCAN, since our DFT code can't add it with our PAW files that hold 4f electrons in the core."], "caution": "Some of these results are doubtful; see the notes after them.", "values": {"highest_mode_slope_cm-1_per_GPa": 2.7, "highest_mode_gruneisen_parameter": 1.8, "least_gruneisen_parameter_of_modes_from_50_cm-1": 1.3, "modes": [{"frequency_cm-1": 57, "symmetry": "A2′", "allowed_in": "neither Raman nor infrared", "gruneisen_parameter": 3.3, "slope_cm-1_per_GPa": 2.0, "kinetic_energy_and_motion": "Tl 56%, Er 44%"}, {"frequency_cm-1": 62, "symmetry": "E′", "allowed_in": "Raman and infrared", "gruneisen_parameter": 1.3, "slope_cm-1_per_GPa": 0.8, "kinetic_energy_and_motion": "Tl 57%, Pd 31%"}, {"frequency_cm-1": 66, "symmetry": "A1′", "allowed_in": "Raman", "gruneisen_parameter": 2.4, "slope_cm-1_per_GPa": 1.7, "kinetic_energy_and_motion": "Er 63%, Tl 37%"}, {"frequency_cm-1": 68, "symmetry": "E″", "allowed_in": "Raman", "gruneisen_parameter": 2.6, "slope_cm-1_per_GPa": 1.9, "kinetic_energy_and_motion": "Tl 55%, Er 45%"}, {"frequency_cm-1": 72, "symmetry": "E′", "allowed_in": "Raman and infrared", "gruneisen_parameter": 3.0, "slope_cm-1_per_GPa": 2.2, "kinetic_energy_and_motion": "Er 78%, Tl 17%"}, {"frequency_cm-1": 75, "symmetry": "A2″", "allowed_in": "infrared", "gruneisen_parameter": 1.5, "slope_cm-1_per_GPa": 1.2, "kinetic_energy_and_motion": "Pd 41%, Tl 38%, Er 21%"}, {"frequency_cm-1": 80, "symmetry": "E″", "allowed_in": "Raman", "gruneisen_parameter": 2.2, "slope_cm-1_per_GPa": 1.9, "kinetic_energy_and_motion": "Er 55%, Tl 45%"}, {"frequency_cm-1": 98, "symmetry": "A1″", "allowed_in": "neither Raman nor infrared", "gruneisen_parameter": 2.1, "slope_cm-1_per_GPa": 2.2, "kinetic_energy_and_motion": "Pd 100%"}, {"frequency_cm-1": 105, "symmetry": "E′", "allowed_in": "Raman and infrared", "gruneisen_parameter": 2.4, "slope_cm-1_per_GPa": 2.6, "kinetic_energy_and_motion": "Er 66%, Pd 22%"}, {"frequency_cm-1": 108, "symmetry": "A2″", "allowed_in": "infrared", "gruneisen_parameter": 2.6, "slope_cm-1_per_GPa": 3.0, "kinetic_energy_and_motion": "Pd 55%, Er 44%"}, {"frequency_cm-1": 120, "symmetry": "A2′", "allowed_in": "neither Raman nor infrared", "gruneisen_parameter": 2.3, "slope_cm-1_per_GPa": 3.0, "kinetic_energy_and_motion": "Er 56%, Tl 44%"}, {"frequency_cm-1": 120, "symmetry": "E′", "allowed_in": "Raman and infrared", "gruneisen_parameter": 2.7, "slope_cm-1_per_GPa": 3.4, "kinetic_energy_and_motion": "Pd 89%"}, {"frequency_cm-1": 131, "symmetry": "A1′", "allowed_in": "Raman", "gruneisen_parameter": 2.1, "slope_cm-1_per_GPa": 2.9, "kinetic_energy_and_motion": "Tl 63%, Er 37%"}, {"frequency_cm-1": 132, "symmetry": "E′", "allowed_in": "Raman and infrared", "gruneisen_parameter": 2.2, "slope_cm-1_per_GPa": 3.1, "kinetic_energy_and_motion": "Pd 73%, Tl 26%"}, {"frequency_cm-1": 144, "symmetry": "E′", "allowed_in": "Raman and infrared", "gruneisen_parameter": 2.3, "slope_cm-1_per_GPa": 3.5, "kinetic_energy_and_motion": "Pd 58%, Tl 40%"}, {"frequency_cm-1": 144, "symmetry": "A2″", "allowed_in": "infrared", "gruneisen_parameter": 1.8, "slope_cm-1_per_GPa": 2.7, "kinetic_energy_and_motion": "Pd 81%, Tl 18%"}], "bulk_modulus_GPa": 94, "percent_change_of_axes_for_1_percent_of_volume": {"a": 0.22, "c": 0.55}}, "structure": {"cell": {"a": 7.827, "c": 3.647}, "sites": [["Er", "3f", 0.3995, 0, 0], ["Pd", "1a", 0, 0, 0], ["Pd", "2d", "1/3", "2/3", 0.5], ["Tl", "3g", 0.7278, 0, 0.5]], "relaxed_in": "r²SCAN", "starting_structure": "a measured one from the Crystallography Open Database"}, "ground_state": {"method": "r²SCAN", "program": "our DFT code", "energy_above_hull_meV_per_atom": 0, "magnetic_order_without_4f_moments": "none"}, "notes_on_the_results": {"notes": ["If it's really a metal, free electrons largely hide the infrared lines.", "A separate calculation of its harmonic spectrum, by frozen waves, found no imaginary mode at its own wavevectors.", "The remaining notes are on the crystal's structure and ground state.", "Learned potentials relaxed some other structures of this formula and put them higher, and DFT didn't calculate them, so one may still be lower."]}, "run_times": {"this_property": ["Our DFT code, r²SCAN relaxation in a fixed cell, 7 runs (9 atoms, 686 k-points): from 17 s (1 step) to 38 s (2 steps) on 16 vCPUs (Intel Xeon), summing to 3.1 min.", "Our DFT code, r²SCAN DFPT Γ-point phonons with their ground state, 3 runs (9 atoms, 686 k-points): 24 to 33 min each on 16 vCPUs (Intel Xeon), summing to 84 min.", "Together these used 23 vCPU-hours."]}}